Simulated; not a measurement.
{"formula": "YScO2(O2)", "space_group": "Cm", "property": "point defect", "of": {"defect": "F on O's site", "site": ["O", "2a", 0.5855, 0, 0.7637]}, "method": {"name": "HSE06 supercell at one k-point, with the atoms held where r²SCAN left them after a search in PBEsol, and corrected for its size", "program": "VASP 6.6.1, with our DFT code for the band gap and the permittivities, and pydefect 0.10.1 for the correction"}, "notes": ["Only the nearest neighbours are listed, so longer bonds may be left out.", "The remaining notes are on the crystal's structure and ground state.", "The gap in r²SCAN is typically 20 to 30% too narrow, by our tests."], "caution": "Some of these results are doubtful; see the notes after them.", "structure": {"cell": {"a": 6.687, "b": 3.558, "c": 5.945, "beta": 96.06}, "sites": [["Y", "2a", 0, 0, 0], ["Sc", "2a", 0.3608, 0, 0.4551], ["O", "2a", 0.038, 0, 0.3874], ["O", "2a", 0.3278, 0, 0.0969], ["O", "2a", 0.5855, 0, 0.7637], ["O", "2a", 0.7762, 0, 0.6639]], "relaxed_in": "r²SCAN", "starting_structure": "a calculated one from the Alexandria database"}, "values": {"host_band_gap_eV": 5.45, "stable_charges": [1, -1], "further_charges_may_be_stable": true, "transition_levels": [{"charges": "+1/-1", "above_valence_band_eV": 2.03, "below_conduction_band_eV": 3.42}]}, "ground_state": {"method": "r²SCAN", "program": "our DFT code", "energy_above_hull_meV_per_atom": 76, "magnetic_order": "none"}, "notes_on_the_results": {"notes": ["Charges from +1 to −1 were calculated, in a supercell of 78 atoms whose images lie 9.8 Å apart. There, at one mean-value k-point, away from Γ, VASP relaxed 13 defect structures with PBEsol, and then, with r²SCAN, the best at each charge that the defect held. A relaxation stops, often at its first step in the second functional, once it is predicted to gain under 4 meV more in the first or 8 meV in the second, and that gain is counted. One that runs out of steps may have up to 50 meV left. The size correction (after Kumagai and Oba) uses a static permittivity of 11.9 to 13.9 by axis. Of three sites it is on the one that is lowest at a charge of +1, by 0.22 and 1.55 eV in PBEsol. Its other charges were started only there, and on another site its levels may differ. Of the four sites that O has, only three were calculated.", "VASP then ran HSE06 on three of the defect's structures and on the perfect cell, with the atoms held. Those are the states that were stable in r²SCAN or might become so, and the hybrid hasn't tested any other charge. The valence-band top is the perfect cell's highest level, moved by r²SCAN's step from its k-point to the true top, and the gap of 5.4 eV is HSE06's by our DFT code.", "As the Fermi level rises through the gap, the defect's charge goes from +1 to −1. (+1/−1) lies 2.03 eV above the valence-band top and 3.42 eV below the conduction-band bottom. It takes more than one electron at once, but there the charge 0 lies 0.06 eV higher, so near that a negative U isn't shown.", "Counting from the valence-band top, the study from r²SCAN's energies, in the same gap, has (+1/0) at 1.83 eV; (0/−1) at 1.98 eV.", "At a charge of +1, it has 3 Y at 2.34 to 2.76 Å, 1 Sc at 2.41 Å and 6 O at 2.51 to 2.85 Å, where O had 6 O at 1.46 to 3.01 Å, 1 Sc at 2.25 Å and 2 Y at 2.37 Å, and one O atom has moved 1.1 Å away from the defect's site. At a charge of −1, it has 1 Sc at 2.13 Å, 2 Y at 2.20 Å and 4 O at 2.28 to 2.53 Å, where O had 1 O at 1.46 Å, 1 Sc at 2.25 Å and 2 Y at 2.37 Å, and lies 0.5 Å off the site.", "At a charge of +1, HSE06 leaves a force of 1.4 eV/Å, net of any in the perfect cell, on an atom, so that state might gain up to some tenths of an eV by relaxing.", "HSE06 often makes so wide a gap too narrow, by a few tenths of an eV or, in the widest, by over 2 eV, so levels may lie further from one edge or both than is given, and one just inside the true gap may be missed."], "on_the_method": {"known_error": "Twenty donors' levels were 0.13 eV from measured ones on average, but the eight deeper than 0.1 eV were 0.3 off and the worst 1.2."}}, "run_times": {"this_property": ["Our DFT code, r²SCAN single point (6 atoms, 128 k-points): 7 s on 4 vCPUs (Intel Xeon 6975P-C).", "Our DFT code, HSE06 single point with band energies (6 atoms, 100 k-points, bands at 5 k-points): 29 s on 16 vCPUs (AMD EPYC).", "Our DFT code, r²SCAN single point with band energies (6 atoms, 288 k-points, bands at 4 k-points): 7 s on 4 vCPUs (AMD EPYC).", "Our DFT code, r²SCAN DFPT Γ-point phonons, permittivity and Born charges with their ground state (6 atoms, 128 k-points, further k-points of its own for the field's response): 10 s on 16 vCPUs (AMD EPYC).", "pydefect, finite-size charge corrections, 14 runs: 2 s each on 4 vCPUs (AMD EPYC), summing to 28 s.", "Its runs, timed or not, include those on the perfect crystal, and the semilocal search for the defect's structures."]}}